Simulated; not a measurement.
{"material": "amorphous Si₆₈Ca₂₅Zr₇ oxynitride with 5% N", "family": "silicate glasses and oxynitrides", "design": {"base": "Si", "second": "Zr", "second_percent": 7, "third": "Ca", "third_percent": 25, "fourth": null, "fourth_percent": 0, "nitrogen": 5}, "nominal_atomic_percent": {"Ca": 9.23, "N": 3.15, "O": 59.91, "Si": 25.12, "Zr": 2.59}, "method": "One cell of this glass, which learned potentials quenched from the melt and DFT then relaxed. One cell's values scatter about the glass's. Springs kept the hot anions from pairing. So fast a quench leaves more disorder than a real glass has, and the composition may really crystallise or unmix. VASP then calculated the cells in r²SCAN+rVV10 at one k-point, without spin. A cell counts as relaxed if no force is over 0.15 eV/Å. A learned potential proposes how the ions follow a strain or a field, and directions in which it slides are pinned. That can leave one cell's modulus a fifth too high. The moduli are Voigt's averages, an upper bound. Neighbours are counted within 1.32 times the cation's usual distance to its three nearest anions, and their means are over the cations. The mean bond length averages each kind of bond's median. The formation energy is from the elements' crystals and molecules, whose runs had their own cutoff and k-meshes, with no correction. The electrons' responses are plain r²SCAN's. The spectrum is of independent electrons on a finer mesh, with the empty bands raised by HSE06's shift. Tauc's line is fitted where α is 30,000 to 200,000 per cm, and no gap is given where it ends well below the cells' lowest transitions. The index is at 633 nm, from ε∞ in a finite field, with that spectrum's dispersion.", "check_against_measurements": {"summary": "Against measurements on dense films and bulk glasses of oxides and oxynitrides, this method's mean error, and its root-mean-square error in a change, were: density 1% low and 5% (45 cases); Young's modulus 18% low and 21% (29 cases); index 1% high and 3% (34 cases); dielectric constant κ 3% low and 37% (76 cases); Tauc gap 13% low and 23% (31 cases, and 1 with no value). Over amorphous materials of all sorts, they were 1% high and 2% for 50 bond lengths, and 1% high and 13% for 53 coordination numbers. No formation energy or thermal conductivity was compared.", "properties": {"density": {"bar": "met", "least_change_taken_as_resolved": "12%"}, "Young's modulus": {"bar": "missed, with an error in a change of 21% (23% among films), against a bar of 11% and 64% for predicting no change", "least_change_taken_as_resolved": "26%"}, "refractive index": {"bar": "missed, with an error in a change of 4.1% among films, against a bar of 3.5% and 19% for predicting no change", "least_change_taken_as_resolved": "7%"}, "dielectric constant κ": {"bar": "missed, with an error in a change of 37% (45% among films), against a bar of 15% and 90% for predicting no change", "least_change_taken_as_resolved": "57%"}, "Tauc gap": {"bar": "missed, with an error in a change of 23%, against a bar of 9% and 39% for predicting no change", "least_change_taken_as_resolved": "26%"}, "mean bond length": {"bar": "missed, with an error in a change of 2.7% among films, against a bar of 2% and 22% for predicting no change", "least_change_taken_as_resolved": "4%"}, "mean coordination number": {"bar": "missed, with an error in a change of 13% (15% among films), against a bar of 10% and 69% for predicting no change", "least_change_taken_as_resolved": "17%"}}}, "atoms_in_the_cell": {"Ca": 9, "N": 4, "O": 59, "Si": 25, "Zr": 3}, "density_g_per_cm3": 2.847, "youngs_modulus_gpa": 70.571, "mean_coordination": 4.595, "mean_bond_length_angstrom": 1.908, "formation_energy_ev_per_atom": -2.982, "static_dielectric_constant": 7.405, "refractive_index": 1.647, "tauc_gap_ev": 5.175, "bulk_modulus_gpa": 61.842, "shear_modulus_gpa": 26.939, "electronic_dielectric_constant": 2.665, "hse06_gap_between_levels_at_gamma_ev": 5.069, "failures": [], "structure_from_the_learned_potential": {"cubic_cell_side_angstrom": 11.103, "positions_angstrom": {"Ca": [[4.23, 7.998, 3.058], [0.434, 2.7, 5.764], [8.091, 1.755, 2.166], [3.629, 1.553, 5.814], [1.423, 7.397, 6.341], [6.953, 1.143, 5.441], [7.092, 6.342, 3.09], [8.848, 1.914, 9.045], [8.246, 6.95, 6.252]], "N": [[4.336, 10.181, 8.068], [2.1, 4.57, 10.841], [1.968, 2.899, 2.045], [10.509, 5.501, 9.8]], "O": [[4.296, 6.332, 10.713], [5.56, 3.563, 10.894], [8.312, 6.797, 8.648], [1.778, 1.464, 4.32], [8.673, 9.826, 10.89], [7.494, 8.334, 4.117], [5.338, 7.997, 6.48], [1.436, 4.731, 3.597], [8.804, 10.232, 2.407], [2.449, 0.363, 1.698], [2.402, 3.48, 6.453], [2.382, 9.119, 0.61], [5.545, 1.364, 1.102], [10.556, 8.636, 1.068], [2.281, 7.252, 4.201], [10.286, 8.162, 9.444], [10.984, 10.927, 0.887], [1.718, 5.343, 8.252], [8.159, 2.602, 4.34], [10.652, 2.071, 2.226], [0.698, 2.209, 10.872], [10.02, 8.367, 3.665], [0.511, 6.75, 2.329], [3.323, 2.185, 10.925], [8.34, 4.175, 2.301], [6.795, 3.931, 8.565], [5.752, 7.31, 1.568], [8.407, 5.333, 4.688], [5.189, 10.658, 5.545], [5.565, 2.736, 6.43], [4.547, 10.184, 2.103], [4.212, 10.591, 10.677], [6.237, 8.045, 10.105], [5.986, 5.455, 6.661], [10.452, 3.734, 4.0], [9.223, 1.428, 0.14], [1.952, 0.265, 7.478], [9.023, 6.727, 1.711], [3.025, 9.222, 6.261], [6.896, 5.707, 10.881], [10.928, 4.422, 1.413], [6.598, 0.484, 3.279], [4.236, 4.236, 8.19], [1.862, 8.838, 8.553], [8.262, 3.666, 10.552], [10.48, 6.699, 7.166], [4.112, 1.442, 3.338], [3.427, 6.038, 6.499], [8.872, 10.426, 5.023], [8.391, 9.121, 7.303], [2.941, 6.262, 1.865], [6.715, 10.418, 9.189], [10.676, 10.456, 6.942], [5.139, 6.449, 4.368], [10.903, 1.847, 7.838], [8.369, 0.697, 7.182], [1.683, 6.89, 10.483], [0.341, 10.803, 9.452], [5.329, 1.387, 9.481]], "Si": [[1.806, 6.201, 3.11], [8.806, 3.992, 3.909], [10.712, 1.447, 0.717], [0.444, 3.584, 2.696], [8.673, 9.344, 3.823], [5.654, 3.998, 7.391], [3.352, 10.34, 0.934], [4.91, 2.093, 10.878], [5.197, 10.842, 9.371], [4.7, 9.504, 6.497], [5.769, 6.927, 0.032], [4.929, 6.476, 5.931], [2.023, 2.984, 0.355], [2.495, 1.526, 2.881], [2.695, 9.929, 7.735], [9.633, 10.015, 1.024], [10.285, 7.567, 2.276], [1.078, 5.447, 9.77], [9.057, 10.455, 6.666], [5.239, 0.552, 2.52], [9.94, 6.711, 8.691], [0.361, 0.365, 7.98], [2.919, 4.68, 7.354], [6.818, 4.247, 10.164], [2.858, 6.034, 0.256]], "Zr": [[0.809, 9.054, 10.328], [9.315, 5.022, 0.581], [7.923, 8.803, 9.342]]}}, "structure_relaxed_by_dft": {"cubic_cell_side_angstrom": 11.087, "positions_angstrom": {"Ca": [[4.254, 8.007, 3.069], [0.406, 2.674, 5.762], [8.102, 1.751, 2.192], [3.615, 1.563, 5.807], [1.408, 7.395, 6.324], [6.94, 1.151, 5.447], [7.073, 6.306, 3.065], [8.791, 1.861, 9.061], [8.215, 6.941, 6.234]], "N": [[4.338, 10.158, 8.059], [2.102, 4.567, 10.812], [1.986, 2.903, 2.033], [10.479, 5.465, 9.769]], "O": [[4.286, 6.341, 10.675], [5.542, 3.572, 10.889], [8.282, 6.769, 8.618], [1.765, 1.476, 4.314], [8.676, 9.808, 10.857], [7.45, 8.322, 4.089], [5.32, 7.982, 6.446], [1.471, 4.729, 3.593], [8.783, 10.228, 2.398], [2.452, 0.362, 1.698], [2.376, 3.457, 6.467], [2.38, 9.1, 0.608], [5.534, 1.366, 1.103], [10.532, 8.626, 1.073], [2.309, 7.263, 4.197], [10.255, 8.127, 9.423], [10.993, 10.907, 0.908], [1.713, 5.364, 8.232], [8.192, 2.597, 4.371], [10.657, 2.082, 2.234], [0.693, 2.208, 10.856], [9.985, 8.359, 3.669], [0.512, 6.754, 2.355], [3.313, 2.166, 10.886], [8.342, 4.154, 2.309], [6.785, 3.918, 8.559], [5.739, 7.304, 1.562], [8.407, 5.339, 4.678], [5.183, 10.658, 5.531], [5.545, 2.732, 6.423], [4.547, 10.169, 2.104], [4.219, 10.573, 10.661], [6.224, 8.049, 10.079], [5.976, 5.446, 6.651], [10.464, 3.753, 4.0], [9.209, 1.388, 0.177], [1.948, 0.272, 7.488], [9.009, 6.71, 1.711], [3.016, 9.222, 6.253], [6.888, 5.706, 10.869], [10.933, 4.437, 1.411], [6.601, 0.493, 3.282], [4.223, 4.238, 8.186], [1.846, 8.822, 8.543], [8.241, 3.637, 10.558], [10.455, 6.684, 7.137], [4.11, 1.437, 3.34], [3.413, 6.014, 6.465], [8.843, 10.418, 5.006], [8.382, 9.097, 7.27], [2.94, 6.269, 1.851], [6.733, 10.413, 9.16], [10.664, 10.443, 6.925], [5.138, 6.413, 4.343], [10.866, 1.845, 7.843], [8.353, 0.69, 7.177], [1.656, 6.887, 10.473], [0.317, 10.779, 9.451], [5.346, 1.386, 9.469]], "Si": [[1.825, 6.207, 3.11], [8.818, 3.992, 3.917], [10.712, 1.44, 0.733], [0.472, 3.596, 2.694], [8.634, 9.336, 3.807], [5.642, 3.995, 7.387], [3.352, 10.325, 0.929], [4.904, 2.094, 10.859], [5.209, 10.822, 9.355], [4.695, 9.497, 6.481], [5.756, 6.93, 0.021], [4.916, 6.459, 5.907], [2.027, 2.982, 0.342], [2.495, 1.529, 2.877], [2.693, 9.914, 7.738], [9.618, 10.021, 1.016], [10.265, 7.56, 2.282], [1.066, 5.435, 9.751], [9.044, 10.438, 6.645], [5.241, 0.552, 2.521], [9.915, 6.676, 8.665], [0.353, 0.365, 7.981], [2.903, 4.675, 7.344], [6.808, 4.243, 10.158], [2.851, 6.034, 0.243]], "Zr": [[0.793, 9.022, 10.323], [9.309, 5.006, 0.581], [7.923, 8.782, 9.312]]}}, "run_times": ["melt and quench on the learned potential PET-MAD-S 1.6 (with VASP's single points, to correct its pressure), 6 runs (98 to 103 atoms): 5,312 to 6,212 s each on 4 vCPUs (AMD EPYC).", "r²SCAN+rVV10 relaxation in VASP, 6 runs (98 to 103 atoms): 256 to 1,857 s each on 16 vCPUs (AMD EPYC, Intel Xeon).", "r²SCAN response to a field in VASP, 4 runs (98 to 103 atoms): 948 to 2,265 s each on 16 vCPUs (AMD EPYC, Intel Xeon).", "r²SCAN+rVV10 force constants in VASP, 4 runs (98 to 103 atoms): 544 to 1,106 s each on 16 vCPUs (AMD EPYC).", "r²SCAN+rVV10 elastic constants in VASP, 6 runs (98 to 103 atoms): 756 to 1,335 s each on 16 vCPUs (AMD EPYC, Intel Xeon).", "HSE06 levels in VASP, 4 runs (98 to 103 atoms): 191 to 234 s each on 16 vCPUs (AMD EPYC, Intel Xeon).", "r²SCAN optical spectrum in VASP, 4 runs (98 to 103 atoms): 519 to 629 s each on 16 vCPUs (AMD EPYC).", "r²SCAN response to a field in VASP (again, by damped steps, as the Born charges had missed their sum rule) (100 atoms): 3,150 s on 16 vCPUs (AMD EPYC)."]}